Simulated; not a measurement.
{"formula": "BaCr2P2", "space_group": "I4/mmm", "property": "Bader charges", "method": {"name": "r²SCAN, with Bader's analysis of the density", "program": "our DFT code", "known_error": "In our tests on over 100 crystals, our DFT code's and VASP's mean charges of an element differed by 0.01 e in the median, and by about 0.3 e at most, in perchlorates, where our DFT code's match a calculation with all the electrons."}, "notes": ["A Bader charge is not an oxidation state: in a salt it's usually smaller, and in an alloy it also counts how the atoms share the space.", "Our own script averages the atoms' charges, and gives any maximum of the density on a bond between two like atoms of a non-metal or metalloid to those atoms.", "Electrons between the atoms, as in an electride, count as an atom's unless the density has a maximum there.", "The remaining notes are on the crystal's structure and ground state.", "r²SCAN can give a metal moments that are too large, or that the real one lacks, and can choose the wrong order.", "r²SCAN's large moments on Cr made several metals' volumes over 5% too large in our tests."], "structure": {"cell": {"a": 4.024, "c": 12.7}, "sites": [["Ba", "2a", 0, 0, 0], ["Cr", "4d", 0, 0.5, 0.25], ["P", "4e", 0, 0, 0.3529]], "relaxed_in": "r²SCAN", "starting_structure": "a calculated one, made by putting other elements into a structure from the Materials Project or the Crystallography Open Database and relaxing it with the learned potential PET-OMat"}, "values": {"mean_charges_e": {"Ba": 1.34, "Cr": 0.83, "P": -1.5}, "mean_basin_volumes_Å3": {"Ba": 26.0, "Cr": 12.5, "P": 25.9}}, "ground_state": {"method": "r²SCAN", "program": "our DFT code", "energy_above_hull_meV_per_atom": 0, "magnetic_order": "antiferromagnetic"}, "run_times": {"this_property": ["Our DFT code, r²SCAN single point with Bader charges (10 atoms, 432 k-points, spin-polarised): 12 s on 16 vCPUs (AMD EPYC)."]}}